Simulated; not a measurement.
{"material": "amorphous Al₀.₅Zr₀.₅O₁.₂₇N₀.₃₂ on monolayer MoSe₂", "family": "amorphous insulators on monolayer channels", "design": {"channel": "MoSe2", "host": "Zr", "guest": "Al", "share": 0.5, "nitrogen": 0.2}, "what": "one periodic stack of amorphous Al₀.₅Zr₀.₅O₁.₂₇N₀.₃₂ and monolayer MoSe₂, with two interfaces", "formula": "Al26Mo12Zr26H8N18O68Se24", "method": "A stack is periodic, with one perfect trigonal prismatic sheet of 12 formula units between the two faces of a film of the insulator. The film was melted and quenched alone by the learned potential PET-MAD, with every mass set to 25 u, and four hydrogens on each face, which extra anions balance (two H₂O in an oxide). Restraints kept it within 21 Å, the anions apart, and each hydrogen on an anion near its face. That potential, with D3's dispersion, laid the sheet on the film and set the stack's height. Then r²SCAN+rVV10 relaxed its atoms for up to about eight steps at Γ, and r²SCAN at one other k-point lined up the sheet and the film's middle by the potentials at their atoms. The insulator's edges are medians over 6 cells of the glass alone, which PET-MAD quenched and r²SCAN relaxed. They are from PBE0 with 1/ε∞ of exact exchange, in one snapshot of PET-MAD's zero-point and 300 K vibrations. The sheet is cut from the 2H crystal, as r²SCAN+rVV10 relaxes that. Its edges are the free sheet's in HSE06, each moved as spin–orbit coupling moves r²SCAN's. The code is our DFT code, but for the crystal, the spin–orbit shifts and the glass's ε∞, which are VASP's.", "check_against_measurements": {"summary": "This method failed its check, against 20 barriers for holes by photoemission on MoS₂ and WS₂ of one or more layers. A change of insulator was 1.31 eV off (root mean square), where 0.5 was allowed and predicting no change gives 1.28. The values were 1.0 eV off, and the worst, one each of TiO₂ and ZnO, 2.5 eV. Three changes of channel on silica were 0.95 eV off, against 0.57. Six conduction edges by internal photoemission were from 0.4 eV too low to 1.4 eV too high. These figures are from before hydrogen was tethered to the anions in the melt. The channel's gap, which the barrier for electrons subtracts, is unchecked, as are the density, the permittivity and the bonds.", "properties": {}}, "caveats": ["The barriers rest on the dipoles of the film's faces, which the potential and the assumed amount of hydrogen set, and the standard errors leave that out. The potential feels no long-range field, and nothing keeps a film unpolarised. So a stack's barriers are for the film's middle, between faces whose own can differ by 2 eV. An insulator that is grown on a sheet may meet it quite differently, and its screening of the sheet's gap isn't included.", "A stack has a gap if r²SCAN gives it over 0.3 eV at its one k-point. The others are averaged in, and the mean is unsound if they are the majority.", "By our own rule, a cell is partly crystallised if its cations' strongest Bragg peak is over half a perfect crystal's. Glassy ones have 0.15 to 0.4 of it, and some lie between.", "The hybrid's gaps of these glasses can miss those of real films by about 2 eV either way. Silica's is 9.9 eV against a measured 8.9 (Afanas'ev and Stesmans, 2000).", "The quick quench leaves defects in some films, such as molecules of water, or silicon with under four anions."], "this_stack": {"electron_barrier_ev": 2.125, "hole_barrier_ev": 1.001, "r2scan_gap_at_one_k_point_ev": 1.601}, "mean_of_all_stacks": {"electron_barrier_ev": 1.454, "hole_barrier_ev": 1.669, "percent_with_a_gap": 100.0}, "partly_crystallised": false, "strongest_bragg_peak_of_the_cations": 0.228, "closest_pair_across_without_hydrogen": {"atoms": "Se–N", "angstrom": 3.03}, "hydrogens_on_no_anion": 0, "oxygens_with_two_or_more_hydrogens": 0, "quench_ps": 14.4, "structure_from_learned_potential": {"lattice_angstrom": [[11.46, 0.0, 0.0], [-5.73, 9.924, 0.0], [0.0, 0.0, 24.594]], "sites_fractional": [["Mo", 0.1805, 0.6444, 0.0592], ["Se", 0.8485, 0.3149, 0.9909], ["Se", 0.8474, 0.3133, 0.1265], ["Mo", 0.3502, 0.9802, 0.0589], ["Se", 0.0149, 0.6453, 0.9912], ["Se", 0.0145, 0.6474, 0.126], ["Mo", 0.182, 0.1468, 0.0586], ["Se", 0.8486, 0.8118, 0.9903], ["Se", 0.8489, 0.8137, 0.1253], ["Mo", 0.3481, 0.4802, 0.0589], ["Se", 0.0142, 0.1489, 0.9921], ["Se", 0.0144, 0.1459, 0.1255], ["Mo", 0.5163, 0.812, 0.0585], ["Se", 0.1808, 0.4797, 0.9913], ["Se", 0.1806, 0.4787, 0.1264], ["Mo", 0.5153, 0.3145, 0.0593], ["Se", 0.185, 0.9796, 0.992], ["Se", 0.1819, 0.98, 0.1257], ["Mo", 0.6816, 0.6466, 0.0584], ["Se", 0.3488, 0.314, 0.9915], ["Se", 0.3471, 0.3129, 0.1261], ["Mo", 0.8489, 0.9787, 0.0574], ["Se", 0.5142, 0.6455, 0.9908], ["Se", 0.5155, 0.6466, 0.1261], ["Mo", 0.6831, 0.1482, 0.0583], ["Se", 0.3482, 0.8095, 0.9929], ["Se", 0.3491, 0.813, 0.1255], ["Mo", 0.848, 0.4799, 0.0589], ["Se", 0.5164, 0.1492, 0.9922], ["Se", 0.516, 0.1471, 0.1262], ["Mo", 0.015, 0.8129, 0.0581], ["Se", 0.6813, 0.4794, 0.9915], ["Se", 0.6818, 0.4811, 0.1262], ["Mo", 0.0139, 0.3144, 0.0589], ["Se", 0.6811, 0.9801, 0.9906], ["Se", 0.6857, 0.9812, 0.1235], ["N", 0.102, 0.9978, 0.6668], ["Al", 0.1405, 0.7581, 0.338], ["Al", 0.6485, 0.7977, 0.4589], ["O", 0.1126, 0.5268, 0.6451], ["N", 0.1701, 0.1014, 0.7772], ["O", 0.6183, 0.0438, 0.5422], ["O", 0.0003, 0.5663, 0.8316], ["Zr", 0.2081, 0.3801, 0.3733], ["Al", 0.7767, 0.9233, 0.3464], ["Al", 0.2102, 0.2791, 0.5557], ["Zr", 0.9267, 0.6793, 0.5687], ["N", 0.3726, 0.9026, 0.5991], ["Zr", 0.9649, 0.0828, 0.4373], ["O", 0.8769, 0.0329, 0.632], ["O", 0.9156, 0.5165, 0.6002], ["O", 0.2355, 0.3289, 0.487], ["Zr", 0.4591, 0.6699, 0.7783], ["Zr", 0.2496, 0.4401, 0.6656], ["O", 0.1312, 0.1048, 0.5664], ["O", 0.6996, 0.5997, 0.5551], ["O", 0.0159, 0.4498, 0.5126], ["O", 0.807, 0.0608, 0.7425], ["O", 0.0618, 0.8546, 0.327], ["O", 0.1106, 0.7798, 0.6309], ["Zr", 0.3695, 0.2609, 0.4364], ["Al", 0.0041, 0.4239, 0.5862], ["O", 0.4959, 0.399, 0.2545], ["O", 0.5568, 0.3761, 0.7565], ["Al", 0.9402, 0.2476, 0.3266], ["Zr", 0.4682, 0.7996, 0.3025], ["O", 0.5192, 0.4059, 0.4938], ["Zr", 0.1392, 0.8929, 0.7306], ["O", 0.8597, 0.2553, 0.5949], ["O", 0.0616, 0.9678, 0.4428], ["O", 0.1625, 0.7529, 0.4094], ["O", 0.9157, 0.4623, 0.4002], ["Zr", 0.8761, 0.8709, 0.6695], ["Al", 0.8802, 0.4691, 0.3344], ["O", 0.37, 0.651, 0.6235], ["Zr", 0.6549, 0.1147, 0.2888], ["Al", 0.1459, 0.1542, 0.705], ["N", 0.5599, 0.9476, 0.2427], ["O", 0.3022, 0.304, 0.7039], ["O", 0.0495, 0.5966, 0.3061], ["O", 0.3537, 0.1161, 0.4949], ["O", 0.8568, 0.7141, 0.8473], ["N", 0.1114, 0.3699, 0.3029], ["Al", 0.6974, 0.7465, 0.5762], ["O", 0.1822, 0.1942, 0.3908], ["Al", 0.9516, 0.0296, 0.5688], ["O", 0.1403, 0.3816, 0.5741], ["O", 0.8171, 0.5594, 0.7498], ["O", 0.9284, 0.8467, 0.7465], ["O", 0.717, 0.4288, 0.8534], ["O", 0.1269, 0.0917, 0.8855], ["O", 0.3068, 0.6515, 0.2453], ["O", 0.8742, 0.3568, 0.7047], ["Zr", 0.5492, 0.1362, 0.4766], ["Zr", 0.7082, 0.0348, 0.8138], ["Al", 0.7989, 0.1636, 0.5324], ["O", 0.7393, 0.489, 0.3253], ["O", 0.6747, 0.6589, 0.4366], ["Al", 0.1745, 0.5463, 0.2921], ["O", 0.3511, 0.3757, 0.5975], ["O", 0.8864, 0.8492, 0.5763], ["N", 0.4222, 0.2073, 0.8394], ["N", 0.8705, 0.9822, 0.8372], ["N", 0.1181, 0.6961, 0.7279], ["Al", 0.1453, 0.6839, 0.8015], ["N", 0.2796, 0.6527, 0.8294], ["O", 0.9874, 0.2435, 0.3949], ["O", 0.7239, 0.1831, 0.8544], ["Zr", 0.2627, 0.7403, 0.661], ["O", 0.4915, 0.7167, 0.4224], ["Zr", 0.4481, 0.8236, 0.5396], ["Al", 0.392, 0.8089, 0.8632], ["O", 0.5487, 0.8426, 0.837], ["O", 0.1863, 0.4922, 0.4307], ["Zr", 0.9459, 0.5517, 0.6872], ["O", 0.8051, 0.0774, 0.3135], ["O", 0.8594, 0.6743, 0.656], ["O", 0.1067, 0.8405, 0.5321], ["O", 0.0681, 0.2516, 0.6825], ["O", 0.2952, 0.6399, 0.5097], ["O", 0.5653, 0.072, 0.7753], ["O", 0.2359, 0.5105, 0.7392], ["Al", 0.511, 0.7135, 0.6672], ["N", 0.4041, 0.9058, 0.4697], ["Zr", 0.6109, 0.2608, 0.8156], ["Zr", 0.2092, 0.9777, 0.6001], ["N", 0.6139, 0.7989, 0.5299], ["O", 0.6206, 0.4301, 0.6465], ["Al", 0.3984, 0.0207, 0.3415], ["N", 0.3726, 0.9455, 0.8866], ["Al", 0.2063, 0.463, 0.8099], ["Al", 0.8505, 0.5589, 0.8211], ["Zr", 0.5148, 0.363, 0.5801], ["Al", 0.5504, 0.6234, 0.3805], ["N", 0.4559, 0.7994, 0.7157], ["N", 0.4365, 0.4329, 0.3754], ["Zr", 0.5301, 0.0961, 0.6065], ["Zr", 0.6595, 0.5588, 0.7056], ["N", 0.2884, 0.0457, 0.3861], ["O", 0.8391, 0.5501, 0.4928], ["O", 0.6596, 0.7106, 0.7755], ["Zr", 0.2615, 0.0304, 0.8545], ["Zr", 0.5485, 0.3645, 0.325], ["O", 0.3015, 0.6247, 0.3452], ["Al", 0.0538, 0.1254, 0.8251], ["O", 0.3904, 0.1575, 0.613], ["Zr", 0.3061, 0.6982, 0.4286], ["O", 0.5899, 0.2475, 0.5481], ["O", 0.8311, 0.3094, 0.3029], ["Zr", 0.2188, 0.9246, 0.4604], ["O", 0.5085, 0.1711, 0.3025], ["Zr", 0.3704, 0.3129, 0.7823], ["O", 0.7648, 0.2499, 0.4783], ["O", 0.4681, 0.5616, 0.7057], ["O", 0.7623, 0.9392, 0.42], ["O", 0.628, 0.0838, 0.6706], ["Al", 0.1782, 0.4591, 0.5023], ["Al", 0.1131, 0.0108, 0.3706], ["O", 0.542, 0.2517, 0.4138], ["Al", 0.6822, 0.5476, 0.485], ["Al", 0.8219, 0.8176, 0.8024], ["Zr", 0.8562, 0.185, 0.6785], ["N", 0.6739, 0.744, 0.6497], ["Al", 0.4959, 0.9756, 0.718], ["O", 0.1753, 0.8562, 0.8114], ["O", 0.3029, 0.8564, 0.3123], ["O", 0.0981, 0.2944, 0.8235], ["Al", 0.8848, 0.4291, 0.4672], ["O", 0.9519, 0.9871, 0.3522], ["O", 0.3318, 0.9533, 0.7033], ["O", 0.3725, 0.4754, 0.8164], ["O", 0.5397, 0.9861, 0.3486], ["N", 0.9082, 0.0997, 0.5129], ["N", 0.621, 0.7625, 0.3271], ["H", 0.5074, 0.4647, 0.2278], ["H", 0.5664, 0.9267, 0.2032], ["H", 0.2971, 0.6794, 0.2094], ["H", 0.968, 0.8171, 0.3184], ["H", 0.4574, 0.016, 0.9057], ["H", 0.8673, 0.9654, 0.8782], ["H", 0.1102, 0.1143, 0.9215], ["H", 0.833, 0.7074, 0.8852]]}, "structure_after_r2scan": {"lattice_angstrom": [[11.46, 0.0, 0.0], [-5.73, 9.924, 0.0], [0.0, 0.0, 24.594]], "sites_fractional": [["Mo", 0.2263, 0.6567, 0.0605], ["Se", 0.8935, 0.3258, 0.9928], ["Se", 0.8922, 0.3255, 0.1291], ["Mo", 0.3947, 0.9917, 0.0604], ["Se", 0.0602, 0.6576, 0.9927], ["Se", 0.0603, 0.6581, 0.1284], ["Mo", 0.2281, 0.1593, 0.0616], ["Se", 0.8939, 0.8239, 0.993], ["Se", 0.8947, 0.8244, 0.1284], ["Mo", 0.3934, 0.4909, 0.061], ["Se", 0.0599, 0.1614, 0.996], ["Se", 0.0602, 0.1585, 0.1291], ["Mo", 0.5616, 0.8237, 0.0613], ["Se", 0.2262, 0.4903, 0.9931], ["Se", 0.2267, 0.4907, 0.1285], ["Mo", 0.5604, 0.3255, 0.0607], ["Se", 0.2282, 0.9934, 0.9937], ["Se", 0.2282, 0.9915, 0.1285], ["Mo", 0.7271, 0.6575, 0.061], ["Se", 0.3934, 0.3251, 0.9929], ["Se", 0.3944, 0.3251, 0.1288], ["Mo", 0.8943, 0.9906, 0.0608], ["Se", 0.5604, 0.6572, 0.9933], ["Se", 0.5605, 0.6571, 0.1291], ["Mo", 0.7278, 0.159, 0.0606], ["Se", 0.3952, 0.822, 0.9939], ["Se", 0.3935, 0.8247, 0.1275], ["Mo", 0.893, 0.4916, 0.0608], ["Se", 0.5619, 0.1596, 0.9931], ["Se", 0.5608, 0.1587, 0.1283], ["Mo", 0.0613, 0.8249, 0.0606], ["Se", 0.7268, 0.4917, 0.9928], ["Se", 0.7265, 0.4911, 0.1288], ["Mo", 0.0591, 0.3265, 0.0617], ["Se", 0.7274, 0.9911, 0.9931], ["Se", 0.73, 0.9925, 0.1275], ["N", 0.0892, 0.9912, 0.6658], ["Al", 0.13, 0.7599, 0.3363], ["Al", 0.6382, 0.7964, 0.4589], ["O", 0.0985, 0.5209, 0.6448], ["N", 0.1589, 0.0945, 0.7762], ["O", 0.6067, 0.0426, 0.5407], ["O", 0.9881, 0.5639, 0.8324], ["Zr", 0.1964, 0.3795, 0.3726], ["Al", 0.7645, 0.9229, 0.3456], ["Al", 0.1967, 0.2751, 0.5549], ["Zr", 0.9162, 0.6763, 0.5681], ["N", 0.3645, 0.8979, 0.5987], ["Zr", 0.953, 0.0815, 0.4362], ["O", 0.8631, 0.0271, 0.6308], ["O", 0.9026, 0.5122, 0.5995], ["O", 0.2256, 0.3272, 0.4863], ["Zr", 0.4486, 0.6653, 0.7782], ["Zr", 0.2383, 0.4348, 0.6657], ["O", 0.118, 0.1007, 0.5657], ["O", 0.6878, 0.5952, 0.5545], ["O", 0.004, 0.4472, 0.5117], ["O", 0.7946, 0.0546, 0.7414], ["O", 0.0502, 0.8552, 0.3259], ["O", 0.0999, 0.7735, 0.6285], ["Zr", 0.3556, 0.2598, 0.4357], ["Al", 0.992, 0.4207, 0.5855], ["O", 0.4789, 0.3969, 0.2559], ["O", 0.5439, 0.3673, 0.7557], ["Al", 0.9291, 0.2481, 0.326], ["Zr", 0.4581, 0.8013, 0.3014], ["O", 0.5084, 0.4034, 0.4926], ["Zr", 0.127, 0.8864, 0.7297], ["O", 0.8476, 0.2519, 0.594], ["O", 0.05, 0.9675, 0.4414], ["O", 0.1539, 0.7545, 0.4074], ["O", 0.906, 0.4605, 0.3989], ["Zr", 0.8632, 0.8672, 0.6693], ["Al", 0.8695, 0.47, 0.3333], ["O", 0.355, 0.64, 0.6249], ["Zr", 0.6449, 0.117, 0.2878], ["Al", 0.1337, 0.148, 0.7042], ["N", 0.5609, 0.9497, 0.2409], ["O", 0.2897, 0.2975, 0.7033], ["O", 0.0387, 0.5976, 0.3049], ["O", 0.342, 0.1158, 0.4931], ["O", 0.844, 0.7088, 0.8461], ["N", 0.1005, 0.3708, 0.3021], ["Al", 0.6849, 0.7415, 0.5759], ["O", 0.1704, 0.1941, 0.3895], ["Al", 0.9384, 0.0243, 0.5675], ["O", 0.1295, 0.3802, 0.5728], ["O", 0.8043, 0.5536, 0.7496], ["O", 0.9165, 0.8446, 0.746], ["O", 0.7036, 0.4223, 0.853], ["O", 0.1122, 0.0762, 0.8854], ["O", 0.2956, 0.6514, 0.2444], ["O", 0.8602, 0.3505, 0.7041], ["Zr", 0.5369, 0.136, 0.4754], ["Zr", 0.6964, 0.0294, 0.8128], ["Al", 0.7868, 0.162, 0.5311], ["O", 0.7284, 0.4898, 0.325], ["O", 0.6637, 0.6577, 0.4359], ["Al", 0.1638, 0.5475, 0.2916], ["O", 0.3379, 0.3687, 0.5968], ["O", 0.8732, 0.8444, 0.5753], ["N", 0.4096, 0.2002, 0.8385], ["N", 0.8593, 0.9775, 0.8369], ["N", 0.1054, 0.6893, 0.727], ["Al", 0.1328, 0.6759, 0.8005], ["N", 0.2683, 0.6461, 0.8291], ["O", 0.9757, 0.2431, 0.394], ["O", 0.7154, 0.1794, 0.8525], ["Zr", 0.2499, 0.7333, 0.6599], ["O", 0.4808, 0.7163, 0.4221], ["Zr", 0.4378, 0.8244, 0.5374], ["Al", 0.3795, 0.8041, 0.8621], ["O", 0.5365, 0.8369, 0.8367], ["O", 0.1773, 0.4921, 0.4303], ["Zr", 0.9327, 0.5459, 0.6863], ["O", 0.7933, 0.0781, 0.3134], ["O", 0.8497, 0.6721, 0.6558], ["O", 0.0953, 0.8397, 0.5307], ["O", 0.0552, 0.2447, 0.6814], ["O", 0.2819, 0.6405, 0.5091], ["O", 0.5498, 0.0641, 0.7754], ["O", 0.222, 0.5016, 0.7395], ["Al", 0.4985, 0.7074, 0.6669], ["N", 0.3936, 0.9075, 0.4678], ["Zr", 0.5993, 0.2561, 0.8142], ["Zr", 0.1976, 0.9748, 0.5995], ["N", 0.6014, 0.7951, 0.5298], ["O", 0.6085, 0.4255, 0.646], ["Al", 0.3859, 0.0214, 0.34], ["N", 0.3596, 0.9381, 0.8888], ["Al", 0.1974, 0.4569, 0.8103], ["Al", 0.8371, 0.5533, 0.8209], ["Zr", 0.5042, 0.362, 0.5787], ["Al", 0.5394, 0.6233, 0.3799], ["N", 0.4428, 0.7934, 0.7154], ["N", 0.4249, 0.4331, 0.3748], ["Zr", 0.5191, 0.0932, 0.606], ["Zr", 0.6476, 0.5539, 0.7045], ["N", 0.2764, 0.0464, 0.3849], ["O", 0.8277, 0.5474, 0.4917], ["O", 0.6486, 0.7064, 0.7746], ["Zr", 0.2508, 0.0229, 0.8536], ["Zr", 0.5378, 0.362, 0.3266], ["O", 0.2907, 0.6268, 0.3446], ["Al", 0.0434, 0.1175, 0.8247], ["O", 0.378, 0.1522, 0.6115], ["Zr", 0.2951, 0.6979, 0.4278], ["O", 0.5778, 0.2452, 0.5475], ["O", 0.8207, 0.31, 0.3016], ["Zr", 0.2069, 0.9243, 0.4591], ["O", 0.4965, 0.1704, 0.3003], ["Zr", 0.3579, 0.3066, 0.7814], ["O", 0.7528, 0.2488, 0.477], ["O", 0.4562, 0.556, 0.7055], ["O", 0.75, 0.9374, 0.419], ["O", 0.6148, 0.0781, 0.6703], ["Al", 0.1674, 0.4581, 0.5017], ["Al", 0.1015, 0.011, 0.3691], ["O", 0.5285, 0.2512, 0.4113], ["Al", 0.6712, 0.5455, 0.484], ["Al", 0.8098, 0.8133, 0.8019], ["Zr", 0.8438, 0.1795, 0.6774], ["N", 0.6613, 0.7364, 0.6495], ["Al", 0.4824, 0.9698, 0.7174], ["O", 0.1698, 0.8503, 0.81], ["O", 0.2914, 0.8591, 0.3092], ["O", 0.0928, 0.2879, 0.825], ["Al", 0.8737, 0.4274, 0.466], ["O", 0.9396, 0.9867, 0.3508], ["O", 0.3192, 0.9487, 0.7016], ["O", 0.3646, 0.4715, 0.8159], ["O", 0.5263, 0.9859, 0.3467], ["N", 0.8966, 0.0976, 0.5119], ["N", 0.6075, 0.7623, 0.3259], ["H", 0.4605, 0.4673, 0.246], ["H", 0.6095, 0.9235, 0.213], ["H", 0.2854, 0.6847, 0.2098], ["H", 0.9571, 0.8194, 0.3162], ["H", 0.4445, 0.0092, 0.9081], ["H", 0.8551, 0.9615, 0.8781], ["H", 0.1125, 0.1203, 0.9192], ["H", 0.8604, 0.7267, 0.8844]]}, "definitions": "The barrier for holes is the channel's valence edge less the insulator's, and that for electrons is the insulator's conduction edge less the channel's. By our own rule, the glass's valence edge passes over one filled level for every 20 anions, which in oxides usually puts it 0.2 to 0.7 eV under the highest, and with nitrogen can put it further. Its conduction edge passes over up to as many empty levels that are spread over fewer than ten atoms.", "run_times": ["r²SCAN and HSE06 on the channel in our DFT code, 2 runs (3 to 12 atoms): 10 to 58 s each on 16 vCPUs (AMD EPYC).", "melt, quench and vibrations of the glass with PET-MAD, 6 runs (114 atoms): 2,313 to 2,635 s each on 4 vCPUs (AMD EPYC).", "r²SCAN relaxation of the glass in our DFT code, 6 runs (114 atoms): 119 to 658 s each on 16 vCPUs (AMD EPYC).", "levels of the glass in our DFT code, once with HSE06 and twice with dielectric-dependent PBE0, 6 runs (114 atoms): 182 to 425 s each on 16 vCPUs (AMD EPYC, Intel Xeon).", "melt and quench of the film with PET-MAD, 16 runs (146 atoms): 2,467 to 2,744 s each on 4 vCPUs (AMD EPYC).", "relaxation of the sheet on the film with PET-MAD and D3, 16 runs (182 atoms): 464 to 958 s each on 4 vCPUs (AMD EPYC).", "r²SCAN+rVV10 relaxation of the stack in our DFT code, 16 runs (182 atoms): 94 to 191 s each on 16 vCPUs (AMD EPYC, Intel Xeon)."]}